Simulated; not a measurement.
{"formula": "Ga2O3", "space_group": "C2/m", "property": "an error bar on a formation energy", "method": {"name": "BEEF-vdW's ensemble, starting from the crystal as relaxed in r²SCAN", "program": "VASP 6.6.1", "settings": {"compare": "elements"}, "run_in": "BEEF-vdW", "as_run": ["Energies in BEEF-vdW, by VASP. Each spread is one standard deviation over its ensemble of functionals, with the structures and densities held.", "The crystal was relaxed again in BEEF-vdW, and its volume grew by 5.6%."], "by_quantity": ["formation energy: BEEF-vdW, with its ensemble's spread"], "in_general": "The crystal, its elements and competing phases are relaxed in BEEF-vdW, a trained functional with an ensemble of variants (Wellendorff et al., 2012). Of our 124 nonmagnetic compounds, 65% had a measured enthalpy within one spread. BEEF-vdW's formation enthalpies were 0.18 eV per atom too shallow for insulators, 0.12 for carbides, nitrides and borides, and about right for intermetallics. The spread misses errors that all variants share, as in NiO. VASP gives the energies, their parts, forces and stresses, and ASE makes the ensemble's members from the parts. Our own scripts step the structures to their minima, take differences between phases, and work out the members' spread and shares."}, "notes": ["Energies in BEEF-vdW, by VASP. Each spread is one standard deviation over its ensemble of functionals, with the structures and densities held.", "It wasn't set against any competing phase."], "structure": {"cell": {"a": 12.257, "b": 3.039, "c": 5.808, "beta": 103.8}, "sites": [["Ga", "4i", 0.0905, 0, 0.2948], ["Ga", "4i", 0.3413, 0, 0.1855], ["O", "4i", 0.1642, 0, 0.6091], ["O", "4i", 0.1733, 0, 0.0635], ["O", "4i", 0.4963, 0, 0.7562]], "relaxed_in": "r²SCAN", "starting_structure": "a measured one from the Crystallography Open Database"}, "values": {"formation_energy_in_BEEF-vdW_in_eV_per_atom": -1.816, "spread_of_the_formation_energy_over_BEEF-vdW's_ensemble_in_eV_per_atom": 0.181}, "notes_on_the_results": {"notes": ["The crystal was relaxed again in BEEF-vdW, and its volume grew by 5.6%.", "Formation energy: −1.816 eV per atom, with a spread of 0.181, from α-Ga (space group Cmce) and O₂ molecules."], "on_the_method": {"uncertainty_of_the_calculation": {"formation energy": "0.18 eV per atom"}}}, "run_times": {"this_calculation": ["VASP, BEEF-vdW single point, 2 runs (10 atoms): 26 s (60 k-points, light settings) and 84 s (200 k-points) on 16 vCPUs.", "The learned potential PET-OMat, finite-difference Hessian to precondition DFT's relaxation (10 atoms): 9 s on 4 vCPUs (AMD EPYC).", "VASP, BEEF-vdW relaxation (10 atoms, 60 k-points, 4 steps): 2.0 min on 16 vCPUs (Intel Xeon).", "VASP, BEEF-vdW single point with its error ensemble, 3 runs: from 78 s (10 atoms, 200 k-points) to 4.4 min (2 atoms, 1 k-point, spin-polarised) on 16 vCPUs, summing to 8.3 min.", "Together these used 3.2 vCPU-hours."]}}